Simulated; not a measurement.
{"formula": "CrW3O12", "space_group": "P1", "property": "Bader charges", "method": {"name": "r²SCAN, with Bader's analysis of the density", "program": "our DFT code", "known_error": "In our tests on over 100 crystals, our DFT code's and VASP's mean charges of an element differed by 0.01 e in the median, and by about 0.3 e at most, in perchlorates, where our DFT code's match a calculation with all the electrons."}, "notes": ["Sites are numbered by element in the order of the structure's list, and are given only where an element's atoms differ by 0.05 e or more.", "A Bader charge is not an oxidation state: in a salt it's usually smaller, and in an alloy it also counts how the atoms share the space.", "Our own script averages the atoms' charges, and gives any maximum of the density on a bond between two like atoms of a non-metal or metalloid to those atoms.", "The values leave out spin–orbit coupling.", "The remaining notes are on the crystal's structure and ground state.", "The gap in r²SCAN is typically 20 to 30% too narrow, by our tests."], "structure": {"cell": {"a": 5.226, "b": 5.381, "c": 7.284, "alpha": 88.44, "beta": 89.94, "gamma": 90.11}, "sites": [["Cr", "1a", 0, 0, 0], ["W", "1a", 0.0127, 0.1208, 0.4999], ["W", "1a", 0.4882, 0.5011, 0.03], ["W", "1a", 0.4954, 0.623, 0.5312], ["O", "1a", 0.0766, 0.0767, 0.2668], ["O", "1a", 0.2016, 0.3456, 0.9892], ["O", "1a", 0.2163, 0.8072, 0.5711], ["O", "1a", 0.2714, 0.8592, 0.9802], ["O", "1a", 0.2862, 0.3048, 0.5644], ["O", "1a", 0.4299, 0.5905, 0.2765], ["O", "1a", 0.5778, 0.5771, 0.7829], ["O", "1a", 0.7022, 0.2602, 0.0708], ["O", "1a", 0.7228, 0.8685, 0.4945], ["O", "1a", 0.783, 0.3665, 0.4892], ["O", "1a", 0.8049, 0.7802, 0.064], ["O", "1a", 0.9179, 0.0669, 0.7876]], "relaxed_in": "r²SCAN", "starting_structure": "a calculated one from the Alexandria database"}, "values": {"mean_charges_e": {"Cr": 2.28, "W": 3.15, "O": -0.98}, "charges_of_unlike_sites_e": {"W1": 3.15, "W2": 3.09, "W3": 3.21, "O1": -0.97, "O2": -0.96, "O3": -1.06, "O4": -0.78, "O5": -1.08, "O6": -1.1, "O7": -1.1, "O8": -0.95, "O9": -1.05, "O10": -1.06, "O11": -0.79, "O12": -0.83}, "mean_basin_volumes_Å3": {"Cr": 6.3, "W": 9.1, "O": 14.2}}, "ground_state": {"method": "r²SCAN", "program": "our DFT code", "energy_above_hull_meV_per_atom": 60, "magnetic_order": "none"}, "run_times": {"this_property": ["Our DFT code, r²SCAN single point with Bader charges (16 atoms, 192 k-points): 25 s on 16 vCPUs (AMD EPYC)."]}}